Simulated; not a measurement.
{"formula": "Ba3Au2Sn2", "space_group": "C2/m", "property": "relaxed structure and formation energy", "method": {"name": "r²SCAN", "program": "dft", "known_error": "On alloys and other crystals with few anions or none in our tests, it missed measured formation enthalpies by 0.05 eV per atom and volumes by 1.5% on average. Its competing phases and elements may have used any of our builds. Put on one zero, their energies agreed within 0.13 meV per atom in nine of ten, but about one magnetic run in fifty ended in another state."}, "notes": ["A learned potential took the relaxation's first steps, and DFT finished it. No distortion of lower symmetry was looked for, except any that an order of spins or orbitals brings, so the crystal may be unstable against one.", "The values with spin–orbit coupling rest on a further run, with no atom moved. All the others leave it out.", "The hull is built from a list of measured and predicted phases of these elements, in the same method. Most of those were relaxed by a learned potential and then loosely by DFT, which in a few left the potential's cell as it was.", "In our tests the cohesive energies of 22 transition metals missed by 0.4 eV per atom on average, and a compound carries its elements' errors in proportion.", "The states at the Fermi level are averaged over about 0.1 eV.", "A label such as Ba1 counts that element's sites, in the structure's order.", "The formation energy is relative to bcc Ba, fcc Au and grey Sn.", "Our list of phases has no other structure of this formula, so none was compared.", "r²SCAN puts grey tin, the reference for Sn, about 0.1 eV per atom too far below white tin, the metal (against the real difference in Mehl et al., arXiv:2010.07168). So a metal's formation energy can be about 0.1 eV too high for each Sn atom, as our fit to measured intermetallics also finds, with a wide scatter. That changes its energy above the hull only where elemental Sn is a competing phase."], "structure": {"cell": {"a": 12.421, "b": 4.974, "c": 8.436, "beta": 110.21}, "sites": [["Ba", "2a", 0, 0, 0], ["Ba", "4i", 0.183, 0, 0.6562], ["Au", "4i", 0.3113, 0, 0.0736], ["Sn", "4i", 0.4722, 0, 0.6536]], "relaxed_in": "r²SCAN", "before_relaxation": {"source": "a calculated one from the Alexandria database", "space_group": "C2/m", "cell": {"a": 12.463, "b": 5.019, "c": 8.49, "beta": 110.07}, "sites": [["Ba", "2a", 0, 0, 0], ["Ba", "4i", 0.1816, 0, 0.6543], ["Au", "4i", 0.3115, 0, 0.073], ["Sn", "4i", 0.4711, 0, 0.6539]]}}, "values": {"formation_energy_eV_per_atom": -0.785, "energy_above_hull_meV_per_atom": 48, "cohesive_energy_eV_per_atom": 3.57, "band_gap_eV": 0.0, "states_at_fermi_level_per_eV_per_atom": 0.56, "unenhanced_sommerfeld_coefficient_mJ_per_K2_per_mol_of_atoms": 1.31, "density_g_per_cm3": 7.08, "volume_Å3_per_atom": 34.94, "magnetic_order": "none", "formation_energy_with_spin_orbit_eV_per_atom": -0.783, "band_gap_with_spin_orbit_eV": 0.0, "states_at_fermi_level_with_spin_orbit_per_eV_per_atom": 0.55, "dimensions_of_bonding": 3, "is_polar": false, "nearest_neighbours_Å": {"Au–Sn": 2.87, "Ba–Au": 3.33}, "neighbours": {"Ba1": "6 Au (4 at 3.62 and 2 at 3.70 Å) and 4 Sn at 3.76 Å", "Ba2": "3 Au (1 at 3.33 and 2 at 3.36 Å) and 5 Sn (1 at 3.60, 2 at 3.61 and 2 at 3.64 Å)", "Au": "1 Sn at 2.87 Å, 2 Au at 2.96 Å and 6 Ba at 3.33 to 3.70 Å", "Sn": "1 Au at 2.87 Å, 1 Sn at 2.90 Å (Au–Sn–Sn 106°) and 7 Ba at 3.60 to 3.76 Å"}, "lowest_mixture_of_other_formulas": [{"formula": "BaSn", "space_group": "Cmcm", "share_of_atoms": 0.571, "formation_energy_eV_per_atom": -0.846, "structure_is_from": "the Materials Project"}, {"formula": "BaAu2", "space_group": "P6/mmm", "share_of_atoms": 0.429, "formation_energy_eV_per_atom": -0.816, "structure_is_from": "the Materials Project"}], "energy_above_that_mixture_meV_per_atom": 48}, "notes_on_the_results": {"notes": ["The relaxed crystal is itself among the listed phases, one from Alexandria.", "No lower state came from starting with parallel or opposed spins."]}, "run_times": {"relaxation_and_ground_state": ["The learned potential PET-MAD, first guess at the structure, which DFT may not use (7 atoms): 12 s on 4 vCPUs (AMD EPYC).", "r²SCAN single point, 8 runs (7 atoms): from 11 s (120 k-points, light settings) to 37 s (135 k-points, spin-polarised, light settings) on 4 vCPUs (AMD EPYC), summing to 2.5 min.", "r²SCAN single point, 5 runs: from 12 s (7 atoms, 400 k-points) to 18 s (14 atoms, 80 k-points, spin-polarised, light settings) on 16 vCPUs (AMD EPYC), summing to 72 s.", "r²SCAN relaxation (7 atoms, 200 k-points, 5 steps): 14 s on 16 vCPUs (AMD EPYC).", "r²SCAN single point with band energies (7 atoms, 200 k-points, bands at 239 k-points): 17 s on 16 vCPUs (AMD EPYC).", "r²SCAN single point with density of states (7 atoms, 100 k-points, 800-point k-mesh for the density of states): 10 s on 16 vCPUs (AMD EPYC).", "r²SCAN+SOC single point with density of states (7 atoms, 100 k-points, 800-point k-mesh for the density of states): 37 s on 16 vCPUs (AMD EPYC).", "Together these used 51 vCPU-minutes."]}}